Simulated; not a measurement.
{"formula": "AgBiMoO5", "space_group": "C2/c", "property": "effective masses", "method": {"name": "r²SCAN without spin–orbit coupling or phonons, as the bare bands' conductivity masses, averaged over each edge's carriers at 300 K", "program": "The DFT code and BoltzTraP2 26.3.1", "known_error": "In our tests against HSE06 with spin–orbit coupling, r²SCAN's mean masses were 8% off for the electrons of 12 semiconductors and 13% off for the holes of nine, which were mostly too light."}, "notes": ["A carrier's mass is the harmonic mean over directions.", "The distance to the next band is the least at one k-point, among the states within 0.1 eV of the edge.", "Spin–orbit coupling on its heavy atoms can change the masses markedly.", "Coordinates of k are in the reciprocal axes of the conventional cell.", "The remaining notes are on the crystal's structure and ground state.", "r²SCAN puts Cu's and Ag's filled d levels too high, so such a compound's gap is typically 0.8 to 1.5 eV too narrow, and can close."], "values": {"electron_mass_mₑ": 0.99, "electron_masses_by_direction_mₑ": {"along b": 0.78, "at 5° from [10−1]": 0.91, "at 6° from [101]": 1.5}, "electron_density_of_states_mass_mₑ": 0.96, "effective_density_of_conduction_states_at_300_K_per_cm3": 2.4e+19, "conduction_bottom_at": "Γ", "distance_to_the_next_conduction_band_eV": 0.37, "hole_mass_mₑ": 0.48, "hole_masses_by_direction_mₑ": {"along c": 0.16, "normal to the bc plane": 12, "along b": 36}, "hole_density_of_states_mass_mₑ": 3.4, "effective_density_of_valence_states_at_300_K_per_cm3": 1.5e+20, "valence_top_at": "zone-boundary point k = (0.5, 0.5, 0)", "distance_to_the_next_valence_band_eV": 1.23}, "structure": {"cell": {"a": 8.715, "b": 9.2, "c": 8.541, "beta": 118.55}, "sites": [["Ag", "4e", 0, 0.3027, 0.25], ["Bi", "4a", 0, 0, 0], ["Mo", "4e", 0, 0.6359, 0.25], ["O", "4e", 0, 0.0729, 0.25], ["O", "8f", 0.013, 0.2515, 0.5897], ["O", "8f", 0.187, 0.4785, 0.8541]], "relaxed_in": "r²SCAN", "starting_structure": "a calculated one from the Alexandria database"}, "ground_state": {"method": "r²SCAN", "program": "dft", "energy_above_hull_meV_per_atom": 148, "magnetic_order": "none"}, "run_times": {"this_property": ["r²SCAN single point with band energies, 6 runs (16 atoms, 100 k-points): from 11 s (bands at 54 k-points) to 21 s (bands at 320 k-points) on 16 vCPUs (AMD EPYC), summing to 93 s.", "BoltzTraP2, band interpolation and Boltzmann transport (16 atoms, 3 bands, 811 irreducible k-points): 36 s on 4 vCPUs (AMD EPYC).", "Together these used 27 vCPU-minutes."]}}